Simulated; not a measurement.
{"formula": "SrCa2F6", "space_group": "I4/mmm", "property": "electronic permittivity and Born charges", "method": {"name": "HSE06 perturbation theory, with the ions held, on the structure from r²SCAN", "program": "dft", "known_error": "In our tests of HSE06 on 19 crystals without moments, the electronic permittivity was typically 2% from the measured one, and at worst 35% too low."}, "notes": ["The indices and the reflectance, at normal incidence, hold well below the gap and above the vibrations, and the polarisability is by Clausius and Mossotti's relation. A single permittivity is a mean over directions, and the single index and the reflectance follow from the mean electronic permittivity. The principal indices are listed lowest first, and the birefringence is their spread.", "Tensors have x along a and y in the plane of a and b, and a Born tensor is that of the atom at its site's listed position, with a row for each direction of the field. An element's sites are numbered in the structure's order.", "The structure's stability wasn't tested in HSE06.", "The remaining notes are on the crystal's structure and ground state.", "The gap of a halide in r²SCAN is typically 25 to 35% too narrow, by our tests."], "structure": {"cell": {"a": 3.923, "c": 16.751}, "sites": [["Sr", "2a", 0, 0, 0], ["Ca", "4e", 0, 0, 0.3302], ["F", "4d", 0, 0.5, 0.25], ["F", "8g", 0, 0.5, 0.0892]], "relaxed_in": "r²SCAN", "starting_structure": "a calculated one from the Alexandria database"}, "values": {"electronic_permittivity": 2.11, "refractive_index": 1.45, "principal_refractive_indices": [1.453, 1.453, 1.455], "birefringence": 0.002, "reflectance_below_the_gap": 0.034, "electronic_polarisability_Å3_per_formula_unit": 8.33, "electronic_permittivity_tensor": [[2.11, 0, 0], [0, 2.11, 0], [0, 0, 2.12]], "born_charges_e": [{"site": "Sr", "mean": 2.38, "tensor": [[2.35, 0, 0], [0, 2.35, 0], [0, 0, 2.44]]}, {"site": "Ca", "mean": 2.34, "tensor": [[2.35, 0, 0], [0, 2.35, 0], [0, 0, 2.33]]}, {"site": "F1", "mean": -1.17}, {"site": "F2", "mean": -1.18, "tensor": [[-1.17, 0, 0], [0, -1.19, 0], [0, 0, -1.19]]}]}, "ground_state": {"method": "r²SCAN", "program": "dft", "energy_above_hull_meV_per_atom": 14, "magnetic_order": "none"}, "run_times": {"this_property": ["HSE06 single point (9 atoms, 25 k-points): 6 s on 16 vCPUs (AMD EPYC).", "HSE06 DFPT permittivity and Born charges with their ground state (9 atoms, 25 k-points, further k-points of its own for the field's response): 20 s on 16 vCPUs (AMD EPYC).", "Together these used 6.9 vCPU-minutes."]}}